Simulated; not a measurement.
{"formula": "K2Ce2CoO6", "space_group": "C2/m", "property": "refractive index and optical absorption", "method": {"name": "r²SCAN+U by independent particles, moved to HSE06's gap, without excitons, local fields, phonons or spin–orbit coupling", "program": "dft", "known_error": "We have no test on magnets, and in our tests on 54 other crystals with direct gaps over 1.2 eV, it missed the refractive index measured below the gap by 3% on average."}, "notes": ["In a magnet one shift for all transitions is crude, and those within an ion's own shell, which colour many such crystals, are missing. r²SCAN+U misplaces the f levels of Ce, so the transitions from or to them are unreliable.", "The onsets share the error of HSE06's gap. In our tests on 44 magnetic insulators of 3d metals, HSE06 missed the measured gap, mostly an edge of absorption, by 0.7 eV on average, and was usually too wide.", "The remaining notes are on the crystal's structure and ground state.", "In our tests on oxides, the gap in r²SCAN with a U missed measured ones by 0.5 eV on average, and was about as often too wide as too narrow.", "r²SCAN+U can choose the wrong magnetic order, or give one to a crystal that really has none."], "caution": "The crystal's structure or ground state is in some doubt; see the notes after the results.", "structure": {"cell": {"a": 5.837, "b": 10.515, "c": 6.442, "beta": 104.66}, "sites": [["K", "4g", 0, 0.1528, 0], ["Ce", "4h", 0, 0.3359, 0.5], ["Co", "2c", 0, 0, 0.5], ["O", "4i", 0.2555, 0, 0.3392], ["O", "8j", 0.22, 0.1786, 0.6813]], "relaxed_in": "r²SCAN+U (U = 1 eV on Ce and 2.3 eV on Co)", "starting_structure": "a calculated one from the Alexandria database"}, "values": {"refractive_index_at_long_wavelengths": 1.89, "electronic_permittivity": 3.59, "refractive_index_at_589_nm": 1.95, "refractive_index_at_589_nm_by_polarisation": {"perpendicular to the ab plane": 1.8, "along b": 2.0, "along a": 2.04}, "birefringence_at_long_wavelengths": 0.214, "birefringence_at_589_nm": 0.246, "abbe_number": 22, "onset_of_direct_absorption_at_1_per_μm_eV": 3.68, "onset_above_band_gap_eV": 0.18, "onset_of_direct_absorption_at_10_per_μm_eV": 4.36, "direct_absorption_at_589_nm_per_μm": 0, "efficiency_of_an_ideal_solar_cell_0.5_μm_thick_by_direct_absorption_percent": 0.5}, "ground_state": {"method": "r²SCAN+U", "program": "dft", "energy_above_hull_meV_per_atom": 113, "magnetic_order": "ferromagnetic", "kind_of_order_is_decided_in_this_method": false}, "notes_on_the_results": {"notes": ["Every transition is moved up by 1.32 eV, which makes the least direct gap 3.51 eV, as in HSE06. That is also its band gap, to within 0.02 eV.", "The transition across r²SCAN+U's least direct gap, at Γ, is forbidden or nearly so: its Kane energy 2|p|²/m is under 0.01 eV. The first transition at that point whose mean Kane energy is 1 eV or more lies 2.34 eV higher.", "Some polarisation reaches 1 per μm at 3.66 eV, and at 3.98 eV all of them do, a spread of 0.32 eV. The first polarisation lies along a and the last at 3° from c, 77° apart. In between, the strongest absorption falls back to 1.1 per μm, at 3.78 eV.", "Up to 11 eV, the mean ε₂, smoothed by 0.1 eV, has peaks of 0.66 at 4.0 eV, 3.1 at 6.2 eV, 2.9 at 7.4 eV and 3.1 at 9.6 eV.", "The remaining notes are on the crystal's structure and ground state.", "The magnetic order is undecided, since the lowest states are too close to rank with confidence."]}, "run_times": {"this_property": ["HSE06 single point with band energies (11 atoms, 36 k-points, bands at 3 k-points, spin-polarised): 2.3 min on 16 vCPUs (Intel Xeon).", "r²SCAN+U single point with independent-particle optics, 2 runs (11 atoms, 240 k-points, spin-polarised): 66 s (1 k-point for the optics, 47 empty bands) and 22 min (68 empty bands, k·p interpolation between the k-points) on 16 vCPUs (Intel Xeon).", "Together these used 6.9 vCPU-hours."]}}